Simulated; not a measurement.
{"formula": "KCeF5", "space_group": "Immm", "property": "orbital make-up of the electronic states", "method": {"name": "r²SCAN, with Löwdin's projections of the states", "program": "our DFT code", "known_error": "In our tests on 61 crystals, our DFT code and VASP agreed within 0.05 eV on a centre and 1 point on a share nine times in ten, but another choice of orbitals often changes a share by 10 to 60% of itself, and typically moves a centre by 0.1 eV, or by 0.3 for an early metal's d and 0.7 for a metal's p."}, "notes": ["Our DFT code projects the states on free atoms' orbitals, made orthogonal by Löwdin's method, and our own script averages over energy, so counts and shares are approximate.", "A shell's centre is the mean energy of the middle 80% of its filled states, over all its element's atoms, and its marks are the means around their 10% and 90% points. Its count includes its share of the bonds, so a formally empty shell has one too.", "What a shell has below the lowest energy that is counted, as in the 2s bands of N, O and F, is left out, so its count can be short.", "Energies are from the valence-band top, and states are counted down to −12 eV, or −17 for K 3p. A shell may have gaps between its marks, so its centre is a mean and needn't be a level. Weight in a distant band can pull a mark far out, and the centre too.", "The shares of the highest filled and the lowest empty state are means over any states that are degenerate with them. Those within 0.3 eV can differ, since a flatter band nearby can outweigh that state.", "The rest of the states lies in shells that aren't named, such as most elements' outer s, or in no orbital, as between the atoms. Most metals' empty p shells aren't projected on, so their neighbours' counts and shares take in part of that weight.", "The d shell of Ce is wide enough to take in part of the neighbours' states, so its weight in the filled states can be too high.", "These states are calculated without spin–orbit coupling, which would split Ce 4f.", "The remaining notes are on the crystal's structure and ground state.", "The gap of a halide in r²SCAN is typically 25 to 35% too narrow, by our tests."], "values": {"filled_shells": {"K 3p": {"electrons_per_atom": 6.0, "centre_eV": -8.91, "lower_mark_eV": -9.0, "upper_mark_eV": -8.8}, "Ce 5d": {"electrons_per_atom": 1.2, "centre_eV": -1.8, "lower_mark_eV": -2.6, "upper_mark_eV": -1.0}, "Ce 4f": {"electrons_per_atom": 0.8, "centre_eV": -0.73, "lower_mark_eV": -1.7, "upper_mark_eV": -0.1}, "F 2p": {"electrons_per_atom": 5.5, "centre_eV": -1.03, "lower_mark_eV": -2.1, "upper_mark_eV": -0.2}}, "shares_within_0.3_eV_of_the_valence_band_top_percent": {"F 2p": 89, "Ce 4f": 5, "the rest": 6}, "shares_within_0.3_eV_of_the_conduction_band_bottom_percent": {"Ce 4f": 97, "F 2p": 2}, "shares_of_the_highest_filled_state_percent": {"F 2p": 85, "Ce 4f": 7, "the rest": 8}, "shares_of_the_lowest_empty_state_percent": {"Ce 4f": 100}}, "structure": {"cell": {"a": 4.542, "b": 7.434, "c": 9.381}, "sites": [["K", "2a", 0, 0, 0], ["Ce", "2c", 0.5, 0.5, 0], ["F", "2d", 0.5, 0, 0.5], ["F", "4h", 0, 0.287, 0.5], ["F", "4i", 0, 0, 0.2758]], "relaxed_in": "r²SCAN", "starting_structure": "a calculated one from the Alexandria database"}, "ground_state": {"method": "r²SCAN", "program": "our DFT code", "energy_above_hull_meV_per_atom": 108, "magnetic_order": "none"}, "notes_on_the_results": {"notes": ["The highest energy at which K 3p holds most of the states is −8.82 eV, and the next band begins 5.50 eV above that."]}, "run_times": {"this_property": ["Our DFT code, r²SCAN single point with density of states (7 atoms, 7×7×7 k-mesh, 14×14×14 k-mesh for the density of states): 21 s on 16 vCPUs (Intel Xeon)."]}}